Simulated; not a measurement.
{"what": "The passage of one Na atom through graphene with a single C vacancy whose 3 rim atoms are replaced by N.", "series": ["Metals through graphene with a single C vacancy whose 3 rim atoms are replaced by N (the metal changes)", "Na through openings in graphene (the opening changes)"], "method": "Plane-wave PAW DFT in our DFT code, with a smooth cutoff about 510 eV, Gaussian smearing of 0.05 eV, a dipole correction and a search for lower electronic states at each minimum and top. Structures, and every value that names no other method, are from r²SCAN+rVV10 on a shifted 2×2 k-mesh, at its own lattice constant. The values of HSE06+rVV10, rev-vdW-DF2, RPBE are single points at those structures, and not their own minima or saddles. HSE06's rVV10 has our DFT code's own fitted damping. RPBE has no dispersion. Each value under energies includes the change that r²SCAN+rVV10 gave on a shifted 4×4 k-mesh. The periodic cell is neutral, with one guest, and the sheet free-standing, with no substrate, metal film or field. Energies are static, with no zero-point or thermal terms, and with collinear spin and no spin–orbit coupling.", "search": "The learned potential PET-MAD-S 1.6 proposed the structures: it dropped the atom on up to ten spots of each face (or of one, where they're alike) and put it at 16 random places in the sheet, all within 2.3 Å of the defect's middle, and relaxed 15 ways through, of which 1 had its minima relaxed in DFT. The minima and tops given here were then relaxed in r²SCAN+rVV10, with every atom free and the cell fixed, the tops by a climbing elastic band. The atom was also dropped into the widest channel in r²SCAN+rVV10 itself. The path is the lowest over all those hops, which may be joined through copies by symmetry. Hops that looked far lower than the highest weren't climbed. No path was tried on which the atom stays behind in place of one of the sheet's, so a lower route may exist.", "lab_check": "The barriers are unchecked, as we found no measured one for a metal's passage through a known opening. Against related measurements, mostly on supported sheets or bulk crystals, r²SCAN+rVV10 missed two of our marks. Taking a top under the free atom's energy plus 0.3 eV as passable, it gave 4 of 5 reported outcomes (3 of them inferred with DFT's help), but not the only one that was blocked, Au at bilayer silica. For K on graphene it gave a binding 46% (0.46 eV) stronger, and a height just over 7% lower, than those on graphite, against marks of 25% and 7%. It met our marks on 6 bond lengths in graphene's holes (1.2% off on average; 4 are EXAFS fits of N-doped carbon powders) and on adatoms' sites and magnetism (5 of 6 right, but not Co's site).", "known_errors": "The search can miss a lower path or minimum. A second one, with other random starts and twice the effort, moved 5 of 58 random cases' barriers by over 0.1 eV: one down by 0.4 eV (53%), and four up by 8 to 14%. Another learned potential led DFT to a barrier over 0.1 eV lower in 2 of 27 (by 4 to 5%), and to such a deeper minimum in 1 of 28 (by 7% of its binding). Cells about twice as large moved 10 barriers by 0.05 eV on average (1.5% of their mean, but 45% of the smallest), and their binding energies by up to 7%, though the cases that depend most on the k-mesh weren't among them. In 4 cases VASP, on the same structures, differed by up to 0.02 eV in the barrier (at most 8%) and up to 0.13 eV in the binding energy (29% of that one).", "definitions": "A minimum counts if the guest has pulled none of the sheet's atoms from its place and lies within 3.1 Å of the defect's axis, or else only where no other was found. A landing is the lowest such one that an atom dropped from that side relaxed into, which can lie within the sheet, or at which the proposed paths stopped at over 0.5 Å from the middle on that side, if the way from there has the same top. A barrier is the path's top over that landing, so it leaves out the energy to get away again afterwards. The binding energy is the free atom's and the empty sheet's, less that of the deepest minimum that counts, which needn't lie on the path. A height is over the sheet's middle plane, as that lies about the atom. The solid metal is bcc Na.", "empty_sheet": {"cell": "N3C68", "unstrained_lattice_constant_A": 2.455, "faces_are_alike": true, "widest_straight_channel_radius_to_the_nuclei_A": 1.5, "buckling_A": 0.37, "cell_moment_muB": {"r²SCAN+rVV10": 1.0, "HSE06+rVV10": 1.0, "rev-vdW-DF2": 0.68, "RPBE": 0.87}, "work_function_of_the_upper_face_eV": 4.62, "about": "This is the lowest form that was found from starts near the plain cut. One whose atoms have hopped to other sites could be lower.", "largest_move_as_the_opening_relaxed_A": 0.21}, "free_atom_moment_muB": {"r²SCAN+rVV10": 1.0, "HSE06+rVV10": 1.0, "rev-vdW-DF2": 1.0, "RPBE": 1.0}, "energies": {"barrier_from_above_eV": {"r²SCAN+rVV10": 4.54, "HSE06+rVV10": 4.59, "rev-vdW-DF2": 4.36, "RPBE": 4.41}, "binding_energy_eV": {"r²SCAN+rVV10": 3.39, "HSE06+rVV10": 3.38, "rev-vdW-DF2": 3.14, "RPBE": 2.78}, "top_over_the_free_atom_eV": {"r²SCAN+rVV10": 1.15, "HSE06+rVV10": 1.22, "rev-vdW-DF2": 1.23, "RPBE": 1.63}, "deepest_minimum_over_the_solid_metal_eV": {"r²SCAN+rVV10": -2.26}, "top_over_the_solid_metal_eV": {"r²SCAN+rVV10": 2.28}, "deepest_minimum_over_an_adatom_on_the_perfect_sheet_eV": {"r²SCAN+rVV10": -2.47, "HSE06+rVV10": -2.58, "rev-vdW-DF2": -2.43, "RPBE": -2.34}, "top_over_an_adatom_on_the_perfect_sheet_eV": {"r²SCAN+rVV10": 2.07, "HSE06+rVV10": 2.01, "rev-vdW-DF2": 1.94, "RPBE": 2.07}}, "agreement": {"barrier_from_above": "The 4 functionals span 0.23 eV (5% of r²SCAN+rVV10's value), and agree on the sign.", "binding_energy": "The 4 functionals span 0.61 eV (18% of r²SCAN+rVV10's value), and agree on the sign.", "top_over_the_free_atom": "The 4 functionals span 0.48 eV (42% of r²SCAN+rVV10's value), and agree on the sign."}, "rates": {"about": "log₁₀ of the passages a second of an atom at the upper landing, by Arrhenius's law with an assumed, and not calculated, attempt frequency of 10¹³ per second. It leaves out getting away on the far side, and the atom's leaving by easier ways.", "at_100_C": {"r²SCAN+rVV10": -48.3, "HSE06+rVV10": -49.0, "rev-vdW-DF2": -45.9, "RPBE": -46.6, "spread_in_decades": 3.1}, "at_400_C": {"r²SCAN+rVV10": -21.0, "HSE06+rVV10": -21.4, "rev-vdW-DF2": -19.6, "RPBE": -20.0, "spread_in_decades": 1.7}}, "landing_from_above": {"height_A": 1.77, "nearest_neighbours_A": {"N": [2.24, 2.25, 2.25]}, "guest_hirshfeld_moment_muB": 0.0, "guest_bader_charge_e": 0.9, "largest_move_of_a_sheet_atom_A": 0.48, "cell_moment_muB": {"r²SCAN+rVV10": 0.0, "HSE06+rVV10": 0.0, "rev-vdW-DF2": 0.0, "RPBE": 0.0}, "work_function_of_the_upper_face_eV": 3.5}, "top_of_the_path": {"height_A": -0.01, "nearest_neighbours_A": {"N": [1.88, 1.89, 1.91], "C": [2.34, 2.38, 2.51, 2.55]}, "guest_hirshfeld_moment_muB": 0.0, "guest_bader_charge_e": 0.83, "largest_move_of_a_sheet_atom_A": 1.15, "cell_moment_muB": {"r²SCAN+rVV10": 0.0, "HSE06+rVV10": 0.0, "rev-vdW-DF2": 0.0, "RPBE": 0.0}, "work_function_of_the_upper_face_eV": 4.34, "energy_of_bending_the_sheet_alone_eV": 2.8}, "path": {"about": "From above to below, in r²SCAN+rVV10, without the finer mesh. Energies count from the landing from above, and the images' include the smearing's entropy.", "steps": [{"minimum_eV": 0.0, "height_A": 1.77, "nearest_neighbours_A": {"N": [2.24, 2.25, 2.25]}}, {"hop": "climbed", "top_eV": 4.54, "images_height_A": [1.77, 1.68, 1.33, -0.01, -0.91, -1.66, -1.72, -1.77], "images_eV": [0.0, 0.17, 1.0, 4.54, 2.38, 0.3, 0.09, 0.0], "images_cell_moment_muB": [0, 0, 0, 0, 0, 0, 0, 0]}, {"minimum_eV": 0.0, "height_A": -1.77, "nearest_neighbours_A": {"N": [2.24, 2.25, 2.25]}}], "crosses_this_far_from_the_axis_A": 0.2}, "structures": {"about": "Cartesian positions in Å, from r²SCAN+rVV10, of the guest and of 24 of the sheet's atoms about its way.", "cell": [[14.728, 0.0, 0.0], [-7.364, 12.755, 0.0], [0.0, 0.0, 14.0]], "empty": ["N 1.30 -0.75 -0.04", "C -1.17 2.14 -0.05", "N -0.01 1.50 -0.17", "C -1.22 3.56 -0.01", "C 1.27 -2.08 0.02", "C 2.47 -2.84 0.02", "C 2.44 -0.06 -0.05", "C 3.70 -0.72 -0.03", "C 1.16 2.13 -0.10", "C 2.41 1.39 -0.09", "C 0.00 4.27 -0.02", "C 1.22 3.56 -0.03", "C 3.70 -2.13 0.00", "C 3.64 2.10 -0.06", "C -3.69 -0.72 0.01", "C -3.69 -2.13 0.02", "C -2.47 -2.83 0.03", "C -2.44 -0.05 0.07", "N -1.30 -0.74 0.20", "C -3.65 2.10 0.01", "C -2.41 1.39 0.01", "C 0.00 -4.20 0.05", "C -1.26 -2.08 0.10", "C 0.00 -2.78 0.07"], "landing_from_above": ["Na 0.01 0.00 1.95", "N 1.32 -0.76 0.30", "C -1.18 2.15 0.16", "N 0.00 1.53 0.30", "C -1.23 3.56 0.01", "C 1.27 -2.10 0.15", "C 2.47 -2.84 0.00", "C 2.45 -0.05 0.15", "C 3.70 -0.72 0.00", "C 1.18 2.15 0.15", "C 2.42 1.39 0.15", "C 0.00 4.27 -0.03", "C 1.23 3.56 0.00", "C 3.69 -2.13 -0.04", "C 3.65 2.11 0.05", "C -3.70 -0.72 0.02", "C -3.70 -2.13 -0.01", "C -2.47 -2.84 0.02", "C -2.45 -0.05 0.17", "N -1.32 -0.76 0.31", "C -3.65 2.11 0.06", "C -2.41 1.39 0.16", "C 0.00 -4.21 0.06", "C -1.27 -2.10 0.17", "C 0.00 -2.79 0.16"], "top_of_the_path": ["Na -0.15 0.16 -0.06", "N 1.46 -0.79 -0.44", "C -1.19 2.20 0.44", "N -0.01 1.74 0.96", "C -1.23 3.59 0.22", "C 1.31 -2.11 -0.44", "C 2.49 -2.86 -0.21", "C 2.48 -0.06 0.00", "C 3.72 -0.73 0.07", "C 1.19 2.21 0.54", "C 2.40 1.39 0.30", "C 0.00 4.29 0.23", "C 1.24 3.59 0.28", "C 3.70 -2.14 -0.04", "C 3.64 2.11 0.23", "C -3.73 -0.73 -0.08", "C -3.71 -2.15 -0.15", "C -2.49 -2.87 -0.29", "C -2.50 -0.07 -0.29", "N -1.53 -0.83 -0.87", "C -3.64 2.10 0.07", "C -2.38 1.38 0.08", "C 0.00 -4.21 -0.38", "C -1.33 -2.13 -0.62", "C -0.01 -2.78 -0.57"]}, "run_times": ["relaxation with r²SCAN+rVV10 in our DFT code (2 atoms): 4 s on 8 vCPUs (AMD EPYC).", "starting structures, relaxed by the learned potential PET-MAD-S 1.6 (71 atoms): 63 s on 4 vCPUs (AMD EPYC).", "r²SCAN+rVV10 relaxations in our DFT code, with searches for lower electronic states, 7 runs (71 to 72 atoms): 146 to 316 s each on 16 vCPUs (AMD EPYC).", "a search for resting places and paths, by the learned potential PET-MAD-S 1.6 (72 atoms): 574 s on 8 vCPUs (AMD EPYC).", "r²SCAN+rVV10 climbing elastic band in our DFT code, with a search for lower electronic states at its top (72 atoms): 738 s on 16 vCPUs (AMD EPYC).", "single points in our DFT code, with searches for lower electronic states, by r²SCAN+rVV10, rev-vdW-DF2, RPBE, 4 runs (1 to 72 atoms): 56 to 802 s each on 16 vCPUs (AMD EPYC, Intel Xeon).", "HSE06+rVV10 single point in our DFT code, started from r²SCAN+rVV10's, with searches for lower electronic states, 4 runs (1 to 72 atoms): 15 to 43 s each on one H200.", "single points in our DFT code, with searches for lower electronic states, by r²SCAN+rVV10 (71 atoms): 120 s on 16 vCPUs (AMD EPYC).", "r²SCAN+rVV10 relaxation of the solid metal in our DFT code (1 atoms): 18 s on 8 vCPUs (AMD EPYC)."]}